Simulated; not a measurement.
{"formula": "SrAg2TeO6", "space_group": "P2_1/c", "property": "orbital make-up of the electronic states", "method": {"name": "r²SCAN, with Löwdin's projections of the states", "program": "our DFT code", "known_error": "In our tests on 61 crystals, our DFT code and VASP agreed within 0.05 eV on a centre and 1 point on a share nine times in ten, but another choice of orbitals often changes a share by 10 to 60% of itself, and typically moves a centre by 0.1 eV, or by 0.3 for an early metal's d and 0.7 for a metal's p."}, "notes": ["Our DFT code projects the states on free atoms' orbitals, made orthogonal by Löwdin's method, and our own script averages over energy, so counts and shares are approximate.", "A shell's centre is the mean energy of the middle 80% of its filled states, over all its element's atoms, and its marks are the means around their 10% and 90% points. Its count includes its share of the bonds, so a formally empty shell has one too.", "What a shell has below the lowest energy that is counted, as in the 2s bands of N, O and F, is left out, so its count can be short.", "Energies are from the valence-band top, and states are counted down to −12 eV, or −17 for Te 5s. A shell may have gaps between its marks, so its centre is a mean and needn't be a level. Weight in a distant band can pull a mark far out, and the centre too.", "The shares of the highest filled and the lowest empty state are means over any states that are degenerate with them. Those within 0.3 eV can differ, since a flatter band nearby can outweigh that state.", "The rest of the states lies in shells that aren't named, such as most elements' outer s, or in no orbital, as between the atoms. Most metals' empty p shells aren't projected on, so their neighbours' counts and shares take in part of that weight.", "The empty d shell of Sr is projected on for the shares, and not for the counts.", "The d shell of Sr is wide enough to take in part of the neighbours' states, so its weight in the filled states can be too high.", "These states are calculated without spin–orbit coupling, which would split Te 5p.", "The remaining notes are on the crystal's structure and ground state.", "r²SCAN can choose the wrong magnetic order, or give one to a crystal that really has none."], "caution": "The crystal's structure or ground state is in some doubt; see the notes after the results.", "structure": {"cell": {"a": 5.429, "b": 6.001, "c": 9.738, "beta": 120.94}, "sites": [["Ag", "4e", 0.225, 0.0715, 0.7134], ["Sr", "2a", 0, 0, 0], ["Te", "2d", 0.5, 0, 0.5], ["O", "4e", 0.1512, 0.1036, 0.2977], ["O", "4e", 0.2702, 0.6681, 0.0561], ["O", "4e", 0.452, 0.2488, 0.6091]], "relaxed_in": "r²SCAN", "starting_structure": "a calculated one from the Alexandria database"}, "values": {"filled_shells": {"Ag 4d": {"electrons_per_atom": 9.5, "centre_eV": -3.01, "lower_mark_eV": -4.8, "upper_mark_eV": -1.1}, "Te 5s": {"electrons_per_atom": 0.7, "centre_eV": -9.62, "lower_mark_eV": -9.8, "upper_mark_eV": -8.8}, "Te 5p": {"electrons_per_atom": 1.2, "centre_eV": -5.72, "lower_mark_eV": -6.3, "upper_mark_eV": -2.9}, "O 2p": {"electrons_per_atom": 5.0, "centre_eV": -2.98, "lower_mark_eV": -5.8, "upper_mark_eV": -0.8}}, "shares_within_0.3_eV_of_the_valence_band_top_percent": {"O 2p": 61, "Ag 4d": 34, "Te 5p": 1, "Sr 4d": 1, "the rest": 3}, "shares_within_0.3_eV_of_the_conduction_band_bottom_percent": {"O 2p": 57, "Ag 4d": 39, "Te 5p": 1, "Sr 4d": 1, "the rest": 3}, "shares_of_the_highest_filled_state_percent": {"O 2p": 62, "Ag 4d": 34, "Sr 4d": 1, "the rest": 3}, "shares_of_the_lowest_empty_state_percent": {"O 2p": 55, "Ag 4d": 39, "Te 5p": 1, "the rest": 4}}, "ground_state": {"method": "r²SCAN", "program": "our DFT code", "energy_above_hull_meV_per_atom": 76, "magnetic_order": "antiferromagnetic"}, "notes_on_the_results": {"notes": ["The remaining notes are on the crystal's structure and ground state.", "In r²SCAN, a gap as narrow as this crystal's is often half the real one, or less."]}, "run_times": {"this_property": ["Our DFT code, r²SCAN single point with density of states, 2 runs (40 atoms, 80 k-points, 378-point k-mesh for the density of states, spin-polarised): 5.0 to 5.1 min each on 16 vCPUs (AMD EPYC).", "Of these, the runs added for the analysis of the shells (methods run: r²SCAN) used 79 vCPU-minutes.", "Of these, the runs added for the analysis of the band edges (methods run: r²SCAN) used 82 vCPU-minutes.", "A calculation may also rest on runs that weren't added for it."]}}